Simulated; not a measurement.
{"formula": "CaNpZr2O8", "space_group": "Cmmm", "property": "relaxed structure and formation energy", "method": {"name": "r²SCAN", "program": "dft", "known_error": "On compounds of Pa to Cm in our tests, with or without rVV10, it missed over 50 measured formation enthalpies by 0.07 to 0.08 eV per atom and 147 volumes by 2.2% on average."}, "notes": ["A learned potential took the relaxation's first steps, and DFT finished it. No distortion of lower symmetry was looked for, except any that an order of spins or orbitals brings, so the crystal may be unstable against one.", "The values with spin–orbit coupling rest on a further run, with no atom moved and the spins started along c. All the others leave it out. With Pa to Cm we haven't tested the coupling's effect on the formation energy against measurement, and it can differ much between functionals and between programs.", "The hull is built from a list of measured and predicted phases of these elements, in the same method. Most of those were relaxed by a learned potential and then loosely by DFT, which in a few left the potential's cell as it was.", "In our tests the cohesive energies of 22 transition metals missed by 0.4 eV per atom on average, and a compound carries its elements' errors in proportion.", "In our tests the cohesive energies of Th to Cm missed by up to 1 eV per atom.", "A label such as O1 counts that element's sites, in the structure's order.", "Our list of phases has no other structure of this formula, so none was compared.", "A partly filled 5f shell has several states in r²SCAN, and a calculation can end in one that is up to 0.1 eV per atom above the lowest, with another gap and another ranking of the magnetic orders.", "The moments on neptunium are the spins alone, without the orbital moment, which opposes the spin and is usually as large or larger. The real moments on neptunium, and their order, may be quite different, or they may vanish.", "Neptunium has no stable isotope, so this crystal is radioactive.", "Its gap is called direct or indirect in the zone of the magnetic cell, which is twice as large as the crystal's primitive cell and folds its bands. r²SCAN puts the filled 5f levels of neptunium too high and the empty ones too low, so the real gap may be much wider than r²SCAN's, as it was by 1.5 to 2 eV in our tests of three dioxides.", "With spin–orbit coupling a gap in r²SCAN is usually too narrow, so it needn't be nearer the real one than the gap without.", "r²SCAN can choose the wrong magnetic order, or give one to a crystal that really has none."], "values": {"formation_energy_eV_per_atom": -3.415, "energy_above_hull_meV_per_atom": 83, "cohesive_energy_eV_per_atom": 6.79, "band_gap_eV": 2.11, "gap_is_direct": true, "least_direct_gap_eV": 2.11, "density_g_per_cm3": 5.94, "volume_Å3_per_atom": 13.69, "magnetic_order": "antiferromagnetic", "kind_of_order_is_decided_in_this_method": true, "net_moment_μB_per_formula_unit": 0.0, "formation_energy_with_spin_orbit_eV_per_atom": -3.44, "band_gap_with_spin_orbit_eV": 1.82, "dimensions_of_bonding": 3, "is_polar": false, "nearest_neighbours_Å": {"Np–O": 2.03, "Zr–O": 2.05, "Ca–O": 2.27}, "neighbours": {"Ca": "6 O (2 at 2.27 and 4 at 2.31 Å) [CaO₆ octahedron, angles 74 to 106°]", "Np": "6 O (4 at 2.03 and 2 at 2.15 Å) [NpO₆ octahedron, angles 86 to 94°]", "Zr": "6 O (2 at 2.05, 2 at 2.11 and 2 at 2.21 Å) [ZrO₆ octahedron, angles 76 to 103°]", "O1": "2 Zr at 2.05 Å (104° apart) and 1 Ca at 2.27 Å", "O2": "1 Np at 2.15 Å and 2 Zr at 2.21 Å", "O3": "1 Np at 2.03 Å, 1 Zr at 2.11 Å and 1 Ca at 2.31 Å"}, "shortest_distances_of_other_pairs_Å": {"Zr–Zr": 3.22, "Ca–Np": 3.33, "Ca–Zr": 3.84, "Np–Zr": 3.89}, "lowest_mixture_of_other_formulas": [{"formula": "ZrO2", "space_group": "P2_1/c", "share_of_atoms": 0.5, "formation_energy_eV_per_atom": -3.742, "structure_is_from": "the Materials Project"}, {"formula": "CaNpO4", "space_group": "P2_1/c", "share_of_atoms": 0.5, "formation_energy_eV_per_atom": -3.252, "structure_is_from": "Alexandria"}], "energy_above_that_mixture_meV_per_atom": 83}, "structure": {"cell": {"a": 6.983, "b": 7.069, "c": 6.657}, "sites": [["Ca", "2a", 0, 0, 0], ["Np", "2d", 0, 0, 0.5], ["Zr", "4l", 0, 0.5, 0.2417], ["O", "4i", 0, 0.321, 0], ["O", "4j", 0, 0.3035, 0.5], ["O", "8o", 0.1994, 0, 0.2777]], "relaxed_in": "r²SCAN", "before_relaxation": {"source": "a calculated one from the Alexandria database", "space_group": "Cmmm", "cell": {"a": 7.062, "b": 7.15, "c": 6.712}, "sites": [["Ca", "2a", 0, 0, 0], ["Np", "2d", 0, 0, 0.5], ["Zr", "4l", 0, 0.5, 0.2421], ["O", "4i", 0, 0.3204, 0], ["O", "4j", 0, 0.3021, 0.5], ["O", "8o", 0.1991, 0, 0.2783]]}}, "notes_on_the_results": {"notes": ["Through its 6 O, Ca shares edges with 2 Np, and corners with 8 Zr. Through its 6 O, Np shares edges with 2 Ca, and corners with 8 Zr. Through its 6 O, Zr shares edges with 2 Zr, and corners with 4 Ca and 4 Np.", "The formation energy is relative to fcc Ca, α-Np, ω-Zr (lower in r²SCAN than its usual form) and O₂ molecules."]}, "run_times": {"relaxation_and_ground_state": ["The learned potential PET-OMat, first guess at the structure, which DFT may not use (12 atoms): 12 s on 4 vCPUs (AMD EPYC).", "r²SCAN single point, 9 runs: from 9 s (12 atoms, 32 k-points, light settings) to 93 s (12 atoms, 256 k-points, spin-polarised) on 4 vCPUs (Intel Xeon), summing to 4.8 min.", "r²SCAN single point, 7 runs (spin-polarised): from 12 s (24 atoms, 16 k-points, light settings) to 42 s (24 atoms, 128 k-points) on 16 vCPUs (Intel Xeon), summing to 2.5 min.", "r²SCAN relaxation (12 atoms, 72 k-points, spin-polarised, 6 steps): 41 s on 16 vCPUs (Intel Xeon).", "r²SCAN single point with band energies, 3 runs (24 atoms, spin-polarised): from 21 s (16 k-points, bands at 14 k-points) to 86 s (128 k-points, bands at 93 k-points) on 16 vCPUs (Intel Xeon), summing to 2.8 min.", "r²SCAN+SOC single point with band energies, 2 runs (24 atoms, 16 k-points): 1.9 min (bands at 14 k-points) and 26 min (with a search for the band edges over many further k-points) on 16 vCPUs (Intel Xeon).", "Together these used 9.5 vCPU-hours."]}}